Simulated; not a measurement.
{"formula": "CsTlGeI4", "space_group": "I4mm", "property": "Bader charges", "method": {"name": "r²SCAN+rVV10, with Bader's analysis of the density", "program": "our DFT code", "known_error": "In our tests on over 100 crystals, our DFT code's and VASP's mean charges of an element differed by 0.01 e in the median, and by about 0.3 e at most, in perchlorates, where our DFT code's match a calculation with all the electrons."}, "notes": ["Sites are numbered by element in the order of the structure's list, and are given only where an element's atoms differ by 0.05 e or more.", "A Bader charge is not an oxidation state: in a salt it's usually smaller, and in an alloy it also counts how the atoms share the space.", "Our own script averages the atoms' charges, and gives any maximum of the density on a bond between two like atoms of a non-metal or metalloid to those atoms.", "The values leave out spin–orbit coupling.", "The remaining notes are on the crystal's structure and ground state.", "Without spin–orbit coupling, the gap in r²SCAN+rVV10 of a halide of Tl or Pb is typically about 10% too narrow.", "With spin–orbit coupling a gap in r²SCAN+rVV10 is usually too narrow, so it needn't be nearer the real one than the gap without."], "structure": {"cell": {"a": 5.776, "c": 18.214}, "sites": [["Cs", "2a", 0, 0, 0], ["Tl", "2a", 0, 0, 0.2788], ["Ge", "2a", 0, 0, 0.6461], ["I", "2a", 0, 0, 0.4639], ["I", "2a", 0, 0, 0.8004], ["I", "4b", 0, 0.5, 0.1437]], "relaxed_in": "r²SCAN+rVV10", "starting_structure": "a calculated one from the Alexandria database"}, "values": {"mean_charges_e": {"Cs": 0.83, "Tl": 0.68, "Ge": 0.73, "I": -0.56}, "charges_of_unlike_sites_e": {"I1": -0.69, "I2": -0.55, "I3": -0.5}, "mean_basin_volumes_Å3": {"Cs": 40.5, "Tl": 37.2, "Ge": 18.6, "I": 49.9}}, "ground_state": {"method": "r²SCAN+rVV10", "program": "our DFT code", "energy_above_hull_meV_per_atom": 58, "magnetic_order": "none"}, "notes_on_the_results": {"notes": ["The basins leave out 3% of the cell, where the density is under 0.001 electrons per bohr³."]}, "run_times": {"this_property": ["Our DFT code, r²SCAN+rVV10 single point with Bader charges (7 atoms, 147 k-points): 38 s on 4 vCPUs (Intel Xeon)."]}}